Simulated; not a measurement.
{"formula": "C4H16As2N2O8", "space_group": "P2_1/c", "property": "Bader charges", "method": {"name": "r²SCAN+rVV10, with Bader's analysis of the density", "program": "our DFT code", "known_error": "In our tests on over 100 crystals, our DFT code's and VASP's mean charges of an element differed by 0.01 e in the median, and by about 0.3 e at most, in perchlorates, where our DFT code's match a calculation with all the electrons."}, "notes": ["Sites are numbered by element in the order of the structure's list, and are given only where an element's atoms differ by 0.05 e or more.", "A Bader charge is not an oxidation state: in a salt it's usually smaller, and in an alloy it also counts how the atoms share the space.", "Our own script averages the atoms' charges, and gives any maximum of the density on a bond between two like atoms of a non-metal or metalloid to those atoms.", "The remaining notes are on the crystal's structure and ground state.", "In a crystal of molecules, the gap in r²SCAN+rVV10 was typically 35 to 45% narrower than by G₀W₀ in our tests."], "structure": {"cell": {"a": 5.545, "b": 8.994, "c": 10.78, "beta": 93.44}, "sites": [["C", "4e", 0.1441, 0.1219, 0.456], ["C", "4e", 0.2188, 0.5389, 0.9449], ["H", "4e", 0.038, 0.1606, 0.3739], ["H", "4e", 0.0761, 0.7488, 0.9347], ["H", "4e", 0.1013, 0.1218, 0.6466], ["H", "4e", 0.2452, 0.0081, 0.0694], ["H", "4e", 0.3021, 0.1934, 0.4699], ["H", "4e", 0.3203, 0.5554, 0.8627], ["H", "4e", 0.327, 0.5751, 0.0272], ["H", "4e", 0.4843, 0.7176, 0.7254], ["As", "4e", 0.4047, 0.5655, 0.3292], ["O", "4e", 0.2633, 0.6088, 0.456], ["O", "4e", 0.2839, 0.0747, 0.1429], ["O", "4e", 0.324, 0.0954, 0.7622], ["O", "4e", 0.355, 0.7014, 0.2179], ["N", "4e", 0.0062, 0.6399, 0.9353]], "relaxed_in": "r²SCAN+rVV10", "starting_structure": "a measured one from the Crystallography Open Database"}, "values": {"mean_charges_e": {"C": 0.28, "H": 0.34, "As": 2.8, "O": -1.24, "N": -1.14}, "charges_of_unlike_sites_e": {"H1": 0.1, "H2": 0.53, "H3": 0.52, "H4": 0.65, "H5": 0.09, "H6": 0.09, "H7": 0.08, "H8": 0.66}, "mean_basin_volumes_Å3": {"C": 7.8, "H": 3.6, "As": 8.0, "O": 17.5, "N": 10.7}}, "ground_state": {"method": "r²SCAN+rVV10", "program": "our DFT code", "energy_above_hull_meV_per_atom": 134, "magnetic_order": "none"}, "notes_on_the_results": {"notes": ["The remaining notes are on the crystal's structure and ground state.", "Its volume ends 7% smaller than in the measured structure from which it began. The calculation leaves out thermal and zero-point expansion."]}, "run_times": {"this_property": ["Our DFT code, r²SCAN+rVV10 single point with Bader charges (64 atoms, 84 k-points): 34 s on 16 vCPUs (Intel Xeon)."]}}